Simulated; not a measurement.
{"formula": "Gd2NBr2", "space_group": "P-3m1", "property": "magnetic ground state among collinear orders", "method": {"name": "r²SCAN+rVV10", "program": "dft", "known_error": "On compounds whose moments are Gd's in our tests, it told rightly whether a magnet has a net moment or is an antiferromagnet in 74 of 88, and gave a net moment to 14 of the 68 antiferromagnets. Its competing phases and elements may have used any of our builds. Put on one zero, their energies agreed within 0.13 meV per atom in nine of ten, but about one magnetic run in fifty ended in another state."}, "notes": ["The moments are spins alone, and a site's is that within a sphere whose radius is about 0.4 of its atom's shortest bond.", "Without a U, r²SCAN+rVV10 can turn an insulating oxide or halide with moments into a metal."], "caution": "Some of these results are doubtful; see the notes after them.", "values": {"magnetic_order": "ferromagnetic", "kind_of_order_is_decided_in_this_method": false, "net_moment_μB_per_formula_unit": 14.6, "magnetisation_T": 1.48, "site_moments_μB": {"Gd": 7.02, "N": -0.15}, "spin_polarisation_at_fermi_level_percent": -23, "list_of_orders": [{"order": "parallel spins", "energy_meV_per_magnetic_atom": 0}, {"order": "spins opposed in none of the Gd–Gd pairs at 3.36 Å, none at 4.99 Å and all at 7.45 Å", "energy_meV_per_magnetic_atom": 0.3}, {"order": "spins opposed in 1/3 of the Gd–Gd pairs at 3.36 Å, 2/3 at 4.99 Å and 1/3 at 7.45 Å", "energy_meV_per_magnetic_atom": 8.1}, {"order": "spins opposed in 2/3 of the Gd–Gd pairs at 3.36 Å, none at 4.99 Å and 2/3 at 7.45 Å", "energy_meV_per_magnetic_atom": 12.0}, {"order": "spins opposed in 1/3 of the Gd–Gd pairs at 3.36 Å, all at 4.99 Å and 1/3 at 7.45 Å", "energy_meV_per_magnetic_atom": 15.5}]}, "structure": {"cell": {"a": 3.696, "c": 9.734}, "sites": [["Gd", "2d", "1/3", "2/3", 0.1332], ["N", "1a", 0, 0, 0], ["Br", "2d", "1/3", "2/3", 0.6649]], "relaxed_in": "r²SCAN+rVV10", "starting_structure": "a calculated one from the Open Quantum Materials Database"}, "ground_state": {"method": "r²SCAN+rVV10", "program": "dft", "energy_above_hull_meV_per_atom": 0}, "notes_on_the_results": {"notes": ["By their coarse meshes of k-points, the list's energies can be several meV off.", "The polarisation is averaged over about 0.1 eV, and is negative since it favours the minority spin.", "The magnetic order is undecided, since the lowest states are too close to rank with confidence. One of them has opposed spins and no net moment, and the values are for another. The pairs that N bridges at over 140° are Gd–N–Gd at 4.99 Å (180°).", "No state is clearly lower than this one, of those found from 15 collinear starts. The list's distances and energies, per Gd, are from rougher runs with fewer k-points, on the structure relaxed from parallel spins. With the two compared states relaxed and with the full k-points, the best other state lies 0.1 meV per Gd lower. That is so slight that parallel spins are shown by convention. The list leaves out further states, from +15.6 up.", "r²SCAN+rVV10 can choose the wrong magnetic order in a metal."]}}